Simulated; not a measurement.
{"formula": "Ca2Au3Al4Si2", "space_group": "Cmmm", "property": "optical response and colour of a metal", "method": {"name": "r²SCAN", "program": "dft", "known_error": "In our tests on 21 metals, its reflectance near 633 nm missed the measured one by 4 percentage points in the median, but by 19 to 28 in copper, TiN and AuAl₂, and in an earlier test by 38 in VN."}, "notes": ["The spectrum is that of independent particles, without local fields or spin–orbit coupling. The free electrons' damping isn't calculated, but taken as 0.1 eV. The transitions between bands are smeared by 0.1 eV, and their lifetimes, which would smooth peaks and dips, are left out.", "A reflectance is a flat surface's at normal incidence, and the colour is that of its mirror reflection in daylight. They and ε are means over polarisations. The film is free-standing and has that mean ε, and the sunlight is AM1.5G. The sphere is far smaller than the wavelength, and a value for a range is a mean over photon energy. The dip is the lowest clear local minimum from 390 to 750 nm, and its place is only rough.", "r²SCAN puts the filled d bands of Au too high, so any transitions from them begin too low, in a true metal by some tenths of an eV.", "The lowest plasmon is taken as the first energy at which ε₁ rises through zero with an ε₂ under 2, or under 5 if that zero is sharp. The strongest peak of energy loss can lie far higher. Over 8 eV ε₁ often grazes zero, so the plasmon can be many eV wide, and another zero could have counted. Its energy hasn't been tested against measurement."], "values": {"unscreened_plasma_energy_of_free_electrons_eV": 5.22, "least_unscreened_plasma_energy_over_polarisations_eV": 3.66, "polarisation_of_plasmon_and_onset": "along a", "lowest_plasmon_eV": 14.26, "interband_onset_eV": null, "reflectance_percent": {"450 nm": 38, "550 nm": 37, "633 nm": 52, "650 nm": 53}, "permittivity_at_633_nm": {"ε1": -4.4, "ε2": 11}, "dip_in_reflectance": {"wavelength_nm": 520, "reflectance_percent": 33}, "interband_ε2": {"0.5 eV": 45, "0.75 eV": 28, "1 eV": 23, "1.25 eV": 19, "1.5 eV": 13, "2 eV": 10, "3 eV": 14, "5 eV": 6.2}, "plasmonic_quality_−ε1/ε2_at_633_nm": 0.39, "colour_CIELAB": {"L*": 69, "a*": 13, "b*": 3, "C*": 14}, "sunlight_absorbed_by_an_opaque_piece_percent": 41, "daylight_through_a_10_nm_film_percent": 46, "width_of_hyperbolic_range_eV": 0.0, "absorption_of_a_small_sphere_in_water_um2_per_um3": {"400 to 700 nm": 20, "700 to 1350 nm": 7.4}, "mean_interband_ε2_from_800_to_2500_nm": 24}, "structure": {"cell": {"a": 4.069, "b": 24.568, "c": 4.299}, "sites": [["Ca", "4i", 0, 0.1769, 0], ["Au", "2a", 0, 0, 0], ["Au", "4j", 0, 0.3754, 0.5], ["Al", "4i", 0, 0.4357, 0], ["Al", "4j", 0, 0.06, 0.5], ["Si", "4j", 0, 0.2759, 0.5]], "relaxed_in": "r²SCAN", "starting_structure": "a calculated one, made by putting other elements into a structure from the Materials Project or the Crystallography Open Database and relaxing it with the learned potential PET-OMat"}, "ground_state": {"method": "r²SCAN", "program": "dft", "energy_above_hull_meV_per_atom": 0, "magnetic_order": "none"}, "notes_on_the_results": {"notes": ["The free electrons' plasma energy is 5.22 eV (6.2 along a, 3.7 along b and 5.5 along c). The plasmon is given for light polarised along a, where the crystal conducts best. That polarisation's ε₁ first rises through zero at 2.31 eV, but with an ε₂ of 6.5 that is too damped to count as a plasmon. The lowest zero that is sharp, or has little loss, is the plasmon at 14.26 eV.", "Up to 8 eV, the mean ε₂ of the transitions between bands has a local peak of 16 at 3.2 eV. For light polarised along a, the ε₂ of the transitions between bands is already over 1 at 0.3 eV, the lowest energy that is looked at, so no onset is given. A clear window, in which it stays under 1 just above the plasmon, is looked for only where the plasmon lies under 5 eV.", "At 633 nm, by axis, ε is −4.8 + 9.1i along a, −6.6 + 19i along b and −1.8 + 5.7i along c. Depending on the polarisation, it reflects 55% along a, 60% along b and 41% along c, a contrast of 19 points.", "Between 0.5 and 5 eV, a small sphere of it in water absorbs with its most prominent peak at 2.16 eV, where its cross-section for each volume is 25 μm² per μm³ and ε is −2.6 + 7.0i for the polarisation that absorbs most. By 5 eV that cross-section has risen further, to 80. The sphere's plasmon needs ε₁ near −3.5 and a small ε₂.", "From 3.30 eV to 3.60 eV, ε₁ is negative for one polarisation and positive for another, and that is the widest of several such stretches. But to count as hyperbolic it has to be larger in size than ε₂ in both, and no such range is 0.05 eV wide. Within that stretch it comes nearest at 3.34 eV, where ε is 0.69 + 15i along a, 1.3 + 15i along b and −1.7 + 17i along c."]}, "run_times": {"this_property": ["r²SCAN single point with independent-particle optics (11 atoms, 384 k-points, 192-point k-mesh for the optics, 124 bands, k·p interpolation between the k-points): 83 s on 4 vCPUs (AMD EPYC)."]}}